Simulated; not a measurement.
{"formula": "TlBiTe2", "space_group": "R-3m", "property": "point defect", "of": {"defect": "Pb on Tl's site"}, "method": {"name": "r²SCAN+rVV10 supercell at one k-point, searched from several starting structures in PBEsol, corrected for its size, and set against HSE06's band edges", "program": "VASP 6.6.1, with our DFT code for the band edges and the permittivity, and pydefect 0.10.1 for the correction"}, "notes": ["Charges from +1 to −1 were calculated, in a supercell of 48 atoms whose images lie 12.2 Å apart. There, at one mean-value k-point, away from Γ, VASP relaxed ten defect structures with PBEsol, and then, with r²SCAN+rVV10, the best at each charge that the defect held. A relaxation stops, often at its first step in the second functional, once it is predicted to gain under 4 meV more in the first or 8 meV in the second, and that gain is counted. One that runs out of steps may have up to 50 meV left. The size correction (after Kumagai and Oba) uses a static permittivity of 65 to 114 by axis.", "Only the nearest neighbours are listed, so longer bonds may be left out.", "The remaining notes are on the crystal's structure and ground state.", "Without spin–orbit coupling, the gap in r²SCAN+rVV10 of a compound of Pb, Bi or Po can be far wider than the real one, as it is in PbTe and Bi₂Te₃.", "With spin–orbit coupling a gap in r²SCAN+rVV10 is usually too narrow, so it needn't be nearer the real one than the gap without."], "values": {"host_band_gap_eV": 0.67, "stable_charges": [1, 0], "further_charges_may_be_stable": true, "transition_levels": [{"charges": "+1/0", "above_valence_band_eV": 0.67, "below_conduction_band_eV": 0.0, "kind": "shallow donor"}], "formation_energy_with_fermi_level_at_valence_band_top_eV": {"+1": -0.2, "0": 0.46}, "formation_energy_with_fermi_level_in_mid_gap_eV": 0.13, "growth_for_these_energies": {"favours_the_defect": "most", "chemical_potentials_from_elements_at_0_K_eV": {"Pb": -0.54, "Tl": -0.48}, "in_equilibrium_with": ["solid Bi₄Te₃ from the Materials Project", "solid PbTe from the Materials Project", "solid PbBi₂Te₄ from the Materials Project"]}}, "structure": {"cell": {"a": 4.522, "c": 23.504}, "sites": [["Tl", "3a", 0, 0, 0], ["Bi", "3b", 0, 0, 0.5], ["Te", "6c", 0, 0, 0.242]], "relaxed_in": "r²SCAN+rVV10", "starting_structure": "a calculated one from the Materials Project"}, "ground_state": {"method": "r²SCAN+rVV10", "program": "our DFT code", "energy_above_hull_meV_per_atom": 0, "magnetic_order": "none"}, "notes_on_the_results": {"notes": ["Aligned by the mean electrostatic potential, HSE06's valence-band top lies 0.10 eV below r²SCAN+rVV10's, and its conduction-band bottom 0.02 eV above r²SCAN+rVV10's, whose gap is 0.55 eV with the supercell's settings. Spin–orbit coupling is left out, and may narrow that gap by up to about 1 eV. Unless it is said below, a deep level stays put while those edges move, so its depth changes by that edge's shift.", "The level (+1/0) is shallow: no deeper state of its electron was found by a search that began in PBEsol, and a hydrogen-like model with a calculated band mass of 0.16 free-electron masses binds it by under 0.01 eV.", "At a charge of +1, it has 6 Te at 3.27 to 3.32 Å, where Tl had 6 Te at 3.38 Å.", "Spin–orbit coupling is left out, and could move a level in the 6p shell of Pb by half an eV or more, though hardly one in its 6s shell. At a charge of −1 the extra electrons spread widely from each of the search's usual starting structures that settled in PBEsol, whose conduction band lies too low. So four distorted starting structures were relaxed again at a k-point where that band lies 0.38 eV higher. None gave a settled structure with those electrons localised in the gap. A DX centre isn't ruled out.", "With the Fermi level less than 0.20 eV above the valence-band top its energy is below zero, so it would form until it had pushed the Fermi level back."], "on_the_method": {"known_error": "Twenty donors' levels were 0.15 eV from measured ones on average, but the seven deeper than 0.1 eV were 0.4 off and the worst 1.4; formation energies were 0.5 eV off for Schottky and Frenkel pairs, nearly all in halides, and a like calculation of neutral oxygen vacancies was 0.8 eV off."}}, "run_times": {"this_property": ["Our DFT code, r²SCAN single point, 2 runs (4 atoms): 7 s (64 k-points) and 10 s (256 k-points) on 4 vCPUs (AMD EPYC).", "Our DFT code, r²SCAN single point with band energies, 3 runs (4 atoms, 196 k-points): from 5 s (bands at 11 k-points) to 15 s (bands at 98 k-points) on 4 vCPUs (AMD EPYC), summing to 27 s.", "Our DFT code, HSE06 single point with band energies (4 atoms, 108 k-points, bands at 2 k-points): 33 s on 16 vCPUs (AMD EPYC).", "Our DFT code, r²SCAN single point with band energies (4 atoms, 196 k-points, bands at 4 k-points): 8 s on 4 vCPUs (Intel Xeon 6975P-C).", "Our DFT code, r²SCAN DFPT Γ-point phonons, permittivity and Born charges with their ground state (4 atoms, 256 k-points, further k-points of its own for the field's response): 3.3 min on 4 vCPUs (Intel Xeon Platinum 8175M).", "pydefect, finite-size charge corrections, 9 runs: 2 to 3 s each on 4 vCPUs, summing to 22 s.", "Its runs, timed or not, include those on the perfect crystal, and any on an element, but not those behind its hull of competing phases."]}}